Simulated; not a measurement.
{"formula": "Sr2CoSbO6", "space_group": "I4/mmm", "property": "Bader charges", "method": {"name": "r²SCAN+U (U = 2.3 eV on Co), with Bader's analysis of the density", "program": "our DFT code", "known_error": "In our tests on over 100 crystals, our DFT code's and VASP's mean charges of an element differed by 0.01 e in the median, and by about 0.3 e at most, in perchlorates, where our DFT code's match a calculation with all the electrons."}, "notes": ["Sites are numbered by element in the order of the structure's list, and are given only where an element's atoms differ by 0.05 e or more.", "A Bader charge is not an oxidation state: in a salt it's usually smaller, and in an alloy it also counts how the atoms share the space.", "Our own script averages the atoms' charges, and gives any maximum of the density on a bond between two like atoms of a non-metal or metalloid to those atoms.", "The values leave out spin–orbit coupling.", "The remaining notes are on the crystal's structure and ground state.", "In our tests on oxides, the gap in r²SCAN with a U missed measured ones by 0.5 eV on average, and was about as often too wide as too narrow.", "r²SCAN+U can choose the wrong magnetic order, or give one to a crystal that really has none.", "With a U, an order of the d orbitals can distort a crystal far more than it really does."], "caution": "The crystal's structure or ground state is in some doubt; see the notes after the results.", "structure": {"cell": {"a": 5.66, "c": 7.743}, "sites": [["Sr", "4d", 0, 0.5, 0.25], ["Co", "2a", 0, 0, 0], ["Sb", "2b", 0, 0, 0.5], ["O", "4e", 0, 0, 0.2435], ["O", "8h", 0.2551, 0.2551, 0]], "relaxed_in": "r²SCAN+U (U = 2.3 eV on Co)", "starting_structure": "a calculated one from the Open Quantum Materials Database"}, "values": {"mean_charges_e": {"Sr": 1.64, "Co": 1.81, "Sb": 3.07, "O": -1.36}, "charges_of_unlike_sites_e": {"O1": -1.33, "O2": -1.38}, "mean_basin_volumes_Å3": {"Sr": 15.9, "Co": 7.3, "Sb": 8.4, "O": 12.7}}, "ground_state": {"method": "r²SCAN+U", "program": "our DFT code", "energy_above_hull_meV_per_atom": 12, "magnetic_order": "antiferromagnetic", "kind_of_order_is_decided_in_this_method": false}, "notes_on_the_results": {"notes": ["The remaining notes are on the crystal's structure and ground state.", "The crystal's relaxation began in space group Fm-3m with 10 atoms in the primitive cell, and didn't keep that symmetry.", "Another structure of this formula, one from the Materials Project in space group C2/m, lies 7 meV per atom below the crystal."]}, "run_times": {"this_property": ["Our DFT code, r²SCAN+U single point with Bader charges (20 atoms, 150 k-points, spin-polarised): 27 s on 16 vCPUs (Intel Xeon)."]}}